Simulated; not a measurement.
{"formula": "Sr3V2O7", "space_group": "I4/mmm", "property": "a calculation that gave no result", "of": {"calculation": "a random alloy's supercell", "settings": {"element": "V", "by": "Ru", "share": 0.25}}, "method": {"name": "a random alloy's supercell, for the crystal as relaxed in r²SCAN+U (U = 1 eV on V)", "program": "dft"}, "notes": ["The remaining notes are on the crystal's structure and ground state.", "The measured crystal that matches it was made under high pressure, and may be only metastable at normal pressure.", "r²SCAN+U can choose the wrong magnetic order, or give one to a crystal that really has none.", "A U can give moments to a compound with one d electron that really has none, as it does the metal SrVO₃, and VO₂, whose ions really pair."], "caution": "The crystal's structure or ground state is in some doubt; see the notes after the results.", "structure": {"cell": {"a": 3.917, "c": 19.705}, "sites": [["Sr", "2a", 0, 0, 0], ["Sr", "4e", 0, 0, 0.1803], ["V", "4e", 0, 0, 0.4025], ["O", "2b", 0, 0, 0.5], ["O", "4e", 0, 0, 0.3083], ["O", "8g", 0, 0.5, 0.0953]], "relaxed_in": "r²SCAN+U (U = 1 eV on V)", "starting_structure": "a measured one from the Crystallography Open Database"}, "ground_state": {"method": "r²SCAN+U", "program": "dft", "energy_above_hull_meV_per_atom": 7, "magnetic_order": "antiferromagnetic", "kind_of_order_is_decided_in_this_method": false}, "notes_on_the_results": {"notes": ["It was stopped before it finished.", "The remaining notes are on the crystal's structure and ground state.", "The magnetic order is undecided, since a last start reached a state below the one that is given, and no other orders were tried there.", "Against the structure on which the magnetic orders were first compared, the lowest one's relaxation strains the crystal by up to 1.9% and shifts atoms by up to 0.07 Å.", "Relaxed from bonds that are long and short in turn from ion to ion, which the starting structure's symmetry forbids, the crystal reaches a state with parallel spins that lies 43 meV per V below the state that is given, with a gap of about 0.6 eV. That shifts atoms by up to 0.07 Å, and the gain includes any tilts or other moves that come with it. So it would distort, and the values are the undistorted crystal's."]}, "run_times": {"this_calculation": ["The learned potential PET-MAD, first guess at the structure, which DFT may not use (12 atoms): 14 s on 4 vCPUs (AMD EPYC).", "r²SCAN single point, 5 runs (12 atoms): from 7 s (243 k-points, light settings) to 17 s (243 k-points, spin-polarised, light settings) on 4 vCPUs (AMD EPYC), summing to 57 s.", "r²SCAN single point, 13 runs (spin-polarised): from 9 s (12 atoms, 576 k-points, light settings) to 1.7 min (48 atoms, 180 k-points) on 16 vCPUs (AMD EPYC), summing to 5.1 min.", "r²SCAN relaxation, 5 runs (spin-polarised): from 12 s (12 atoms, 256 k-points, 8 steps) to 1.8 min (48 atoms, 180 k-points, 5 steps) on 16 vCPUs (AMD EPYC), summing to 3.5 min.", "r²SCAN single point with band energies (12 atoms, 784 k-points, bands at 157 k-points, spin-polarised): 22 s on 16 vCPUs (AMD EPYC).", "The learned potential PET-OMat, relaxations of the shaken end members, with the choice of their supercell, 2 runs (96 atoms): 1.9 to 2.1 min each on 4 vCPUs (AMD EPYC).", "icet and the learned potential PET-OMat, search for a special quasirandom structure, and its relaxation to start DFT from, 2 runs (96 atoms): 84 to 90 s each on 4 vCPUs (AMD EPYC).", "r²SCAN+U relaxation, with its SCF unconverged, 5 runs (96 atoms, 48 k-points, spin-polarised): from 78 min to 4.2 h (5 steps) on 32 vCPUs, summing to 13 h.", "r²SCAN+U relaxation, unconverged (96 atoms, 48 k-points, spin-polarised, 7 steps): 42 min on 16 vCPUs (AMD EPYC).", "r²SCAN+U relaxation, out of memory, 3 runs (96 atoms, 48 k-points, spin-polarised): 14 to 21 s each on 32 vCPUs (AMD EPYC), summing to 56 s.", "r²SCAN+U relaxation, unconverged (96 atoms, 48 k-points, spin-polarised, 6 steps): 4.5 h on 32 vCPUs (Intel Xeon).", "Together these used 563 vCPU-hours."]}}